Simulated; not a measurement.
{"material": "amorphous SiO₂/largely crystalline HfO₂ with an oxide layer of 50% Ga and 50% Lu", "family": "dipole layers between amorphous silica and largely crystalline hafnia", "design": {"dopant": "Ga", "codopant": "Lu", "share": 50}, "added_cations_1e14_per_cm2": {"Ga": 3.63, "Lu": 3.63}, "method": "Learned potentials made this structure. NEP89 quenched the two films, and PET-MAD relaxed them, and then, with every mass set to 25 u, melted the middle of the stack at 5000 K, held it at 3200 K for 4.5 ps, cooled it to 1400 K in 9 ps and then to 100 K, and relaxed it. r²SCAN at 500 eV (PAW, Γ point, dipole correction) then relaxed it for up to 12 steps, towards 0.12 eV/Å. Atoms tagged 0 stayed where the potentials put them, and those tagged 2 moved as one body. The undoped stacks' and crystalline oxides' values were calculated beforehand in the DFT code, with the same PAW files. A threshold shift is the vacuum step of a blank, which is the same stack with a layer of HfO₂, less this stack's.", "check_against_measurements": "This method missed its check: for six elements, differences between mean shifts were 0.32 V off, where 0.25 was allowed and predicting no change gives 0.44. That supports a large change's direction, and not its size. The other quantities are unchecked. No measured shift was compared for Ga. No measured shift was compared for Lu.", "limits": "There is no silicon channel, gate metal or fixed charge, and the layer was put at the interface by hand. The potentials have no explicit long-range electrostatics. PET-MAD's energies favour large dipoles more than r²SCAN's do, so it probably exaggerates differences between layers. The slab's free faces can set its gap. The melt's height is fixed by an assumed volume for each oxide, which the added thickness mostly repeats.", "note": "This is one small glass. Its step scatters from glass to glass by 0.6 to 1.2 V, depending on the layer, so only the mean of many is a prediction. A state's shares are as the DFT code divides it among the atoms, and another division would give other shares.", "zero_of_the_shifts": "The blank only adds HfO₂ to HfO₂, which should shift nothing, yet its vacuum step lies 0.26 ± 0.05 V from that of the stack with no layer, for an unknown cause. So the zero of these shifts is unsure by about that much, and those from the blank were mostly more negative than the measured ones.", "threshold_shift_of_all_cells_V": {"mean": 0.022, "standard_error": 0.071, "cells": 127, "mean_from_the_stack_with_no_layer": 0.288}, "r2SCAN": {"vacuum_step_hafnia_less_silica_eV": -1.219, "slab_gap_eV": 3.766, "highest_filled_state_shares": {"Si": 0.0, "O": 0.94, "Hf": 0.06, "Lu": 0.0, "Ga": 0.0}, "lowest_empty_state_shares": {"Si": 0.03, "O": 0.54, "Hf": 0.08, "Lu": 0.03, "Ga": 0.32}, "threshold_shift_V": -0.633, "largest_force_left_eV_per_angstrom": 0.079, "dopants": {"Ga": {"effective_coordination_number": 4.11, "oxygen_bond_angstrom": 1.865, "share_of_its_oxygens_on_Si": 0.71, "share_of_its_oxygens_on_Hf": 0.35}, "Lu": {"effective_coordination_number": 4.9, "oxygen_bond_angstrom": 2.19, "share_of_its_oxygens_on_Si": 0.72, "share_of_its_oxygens_on_Hf": 0.28}}, "Si_O_Si_bridges": 37, "oxygens_on_one_Si": 22, "O_O_bonds": 0}, "structure_from_the_learned_potentials": {"cell_angstrom": [10.5, 10.5, 29.0], "elements": "Si Si Si O O O O O Si O O O O O O O O O Si O Si O O O Si O O O O O Si O Si O O Si Si O Si Si Si O O O Si O O O Si O O Si O Si Si O O O O O O O O Si O O O Si Si O Si Si Hf O O Hf Hf O Hf O O O O O O Hf O Hf O Hf Hf O O Hf Hf O O O O Hf O O Hf O O O O Hf Hf Hf O Hf O O O O O Hf O O O O O Hf O Hf Hf O Hf O O O Hf O Hf O O O O O Hf O O O O Lu Ga Ga O O O Ga Lu O Lu O Lu O O O O O Ga O", "tags": "10100011001001011011010010101011010110001111011001101101000110010101100012212221222112122222121212221112112111221111212111212122111122222121112111111111111111111111", "positions_angstrom": [[5.553, 9.526, 10.974], [5.356, 6.507, 5.972], [5.392, 1.814, 9.323], [4.18, 5.397, 5.811], [1.628, 4.806, 5.739], [1.114, 8.47, 7.906], [4.995, 5.466, 9.725], [2.342, 3.3, 12.695], [8.049, 5.33, 6.184], [6.78, 2.412, 8.637], [9.849, 9.466, 12.576], [6.089, 2.103, 6.12], [2.906, 4.525, 8.035], [0.614, 7.666, 14.673], [0.042, 10.028, 6.107], [9.648, 4.455, 12.247], [4.615, 4.595, 12.937], [6.75, 5.894, 5.379], [3.438, 5.504, 9.249], [5.947, 9.483, 14.934], [1.043, 8.726, 6.314], [5.379, 8.326, 9.9], [2.514, 9.02, 5.755], [9.442, 9.755, 8.44], [0.515, 1.834, 9.618], [4.476, 9.098, 7.658], [2.059, 1.935, 9.973], [7.927, 3.803, 6.692], [3.442, 0.265, 14.394], [8.487, 1.21, 6.889], [9.092, 3.935, 10.787], [4.73, 2.853, 10.406], [0.017, 8.71, 9.064], [5.678, 0.04, 17.6], [3.513, 2.834, 6.098], [8.712, 4.633, 13.578], [0.468, 10.098, 11.587], [0.571, 7.324, 5.653], [4.574, 1.642, 6.471], [4.758, 7.742, 8.492], [6.129, 1.571, 17.351], [10.283, 0.881, 10.813], [2.39, 5.702, 14.122], [5.828, 0.516, 10.214], [0.358, 5.767, 6.092], [10.213, 3.204, 9.901], [0.838, 9.11, 10.385], [5.62, 6.753, 7.555], [9.351, 6.058, 8.618], [2.554, 4.998, 10.494], [8.664, 5.144, 9.793], [4.083, 9.208, 6.077], [6.874, 9.527, 11.856], [2.164, 7.241, 14.689], [9.804, 0.37, 7.311], [9.699, 7.389, 9.436], [4.896, 7.964, 5.353], [0.142, 5.61, 7.713], [4.504, 1.344, 8.076], [8.624, 8.664, 14.913], [7.681, 1.746, 17.924], [0.369, 1.413, 8.016], [4.37, 0.25, 5.654], [3.138, 4.339, 13.628], [9.456, 5.36, 5.357], [1.772, 10.425, 12.461], [3.315, 7.041, 8.658], [3.114, 9.756, 13.103], [9.366, 9.817, 14.079], [8.207, 6.273, 7.504], [3.06, 4.377, 6.412], [7.349, 2.369, 7.101], [6.788, 8.688, 16.48], [9.931, 5.219, 23.591], [6.435, 8.026, 23.646], [8.49, 3.152, 19.153], [1.185, 9.177, 23.215], [9.933, 10.469, 23.592], [8.182, 3.927, 23.22], [4.99, 2.595, 17.987], [1.183, 7.707, 21.825], [1.182, 5.183, 21.633], [2.932, 5.22, 23.587], [9.597, 8.933, 19.821], [5.461, 7.442, 17.375], [2.933, 1.344, 22.117], [8.274, 3.175, 14.234], [8.185, 9.176, 23.22], [6.43, 2.777, 23.647], [6.432, 1.34, 22.122], [1.182, 3.927, 23.215], [8.181, 2.456, 21.833], [6.537, 9.403, 19.889], [2.934, 6.594, 22.117], [9.101, 7.416, 18.676], [4.691, 10.433, 21.634], [10.17, 6.181, 19.89], [2.934, 8.03, 23.642], [4.688, 5.184, 21.635], [4.683, 3.927, 23.217], [7.236, 5.147, 13.16], [2.46, 2.385, 17.334], [8.274, 10.283, 19.475], [8.184, 7.706, 21.831], [9.529, 5.33, 14.824], [5.603, 4.622, 16.234], [8.182, 5.18, 21.637], [3.676, 3.968, 17.001], [6.588, 5.631, 17.765], [1.448, 1.697, 19.004], [4.686, 7.708, 21.829], [9.931, 1.341, 22.119], [4.567, 5.243, 18.458], [0.11, 3.559, 18.689], [2.901, 8.255, 13.634], [8.515, 4.391, 17.526], [8.182, 10.431, 21.637], [4.888, 3.431, 19.888], [6.432, 5.217, 23.594], [9.657, 1.479, 19.878], [2.829, 7.38, 16.172], [8.278, 9.277, 17.685], [1.181, 10.433, 21.633], [10.41, 4.542, 16.788], [9.936, 8.029, 23.643], [4.823, 10.27, 19.537], [4.687, 9.177, 23.217], [1.181, 2.456, 21.826], [1.421, 5.125, 19.563], [3.594, 8.956, 18.797], [7.395, 6.708, 19.262], [0.175, 2.756, 15.756], [6.434, 6.591, 22.121], [4.684, 2.458, 21.827], [9.932, 6.592, 22.118], [6.434, 10.467, 23.596], [2.934, 10.47, 23.585], [6.11, 1.607, 20.061], [2.931, 2.78, 23.641], [4.242, 9.734, 11.94], [3.562, 7.205, 18.014], [2.828, 3.641, 19.714], [9.933, 2.779, 23.644], [10.271, 6.579, 17.141], [10.476, 0.235, 14.895], [7.37, 1.062, 11.997], [9.532, 7.128, 15.48], [5.333, 0.581, 14.477], [5.802, 1.771, 13.156], [6.018, 1.832, 15.758], [3.527, 3.528, 15.022], [2.829, 3.248, 10.932], [1.749, 1.018, 15.891], [3.129, 1.104, 19.965], [5.994, 3.662, 14.421], [2.702, 6.578, 19.838], [5.95, 4.548, 11.254], [7.73, 3.101, 11.133], [8.336, 0.61, 13.896], [1.927, 5.054, 17.441], [6.742, 4.141, 19.414], [1.06, 0.343, 17.728], [9.394, 1.862, 14.833], [7.777, 6.874, 16.506]]}, "structure_after_r2SCAN": {"cell_angstrom": [10.5, 10.5, 29.0], "elements": "Si Si Si O O O O O Si O O O O O O O O O Si O Si O O O Si O O O O O Si O Si O O Si Si O Si Si Si O O O Si O O O Si O O Si O Si Si O O O O O O O O Si O O O Si Si O Si Si Hf O O Hf Hf O Hf O O O O O O Hf O Hf O Hf Hf O O Hf Hf O O O O Hf O O Hf O O O O Hf Hf Hf O Hf O O O O O Hf O O O O O Hf O Hf Hf O Hf O O O Hf O Hf O O O O O Hf O O O O Lu Ga Ga O O O Ga Lu O Lu O Lu O O O O O Ga O", "tags": "10100011001001011011010010101011010110001111011001101101000110010101100012212221222112122222121212221112112111221111212111212122111122222121112111111111111111111111", "positions_angstrom": [[5.772, 9.474, 10.867], [5.356, 6.507, 5.972], [5.439, 1.748, 9.311], [4.18, 5.397, 5.811], [1.628, 4.806, 5.739], [1.114, 8.47, 7.906], [5.014, 5.406, 9.67], [2.599, 3.204, 12.649], [8.049, 5.33, 6.184], [6.78, 2.412, 8.637], [10.074, 9.402, 12.487], [6.089, 2.103, 6.12], [2.906, 4.525, 8.035], [0.95, 7.571, 14.548], [0.042, 10.028, 6.107], [9.924, 4.367, 12.111], [4.905, 4.511, 12.764], [6.75, 5.894, 5.379], [3.448, 5.496, 9.244], [6.26, 9.251, 14.785], [1.043, 8.726, 6.314], [5.495, 8.256, 9.846], [2.514, 9.02, 5.755], [9.442, 9.755, 8.44], [0.645, 1.832, 9.579], [4.476, 9.098, 7.658], [2.19, 1.897, 9.912], [7.927, 3.803, 6.692], [3.771, 0.143, 14.269], [8.487, 1.21, 6.889], [9.259, 3.882, 10.708], [4.832, 2.795, 10.398], [0.017, 8.71, 9.064], [6.232, -0.179, 17.379], [3.513, 2.834, 6.098], [9.032, 4.494, 13.471], [0.68, 10.087, 11.535], [0.571, 7.324, 5.653], [4.574, 1.642, 6.471], [4.758, 7.742, 8.492], [6.631, 1.367, 17.103], [10.447, 0.9, 10.83], [2.711, 5.603, 14.013], [5.982, 0.438, 10.095], [0.358, 5.767, 6.092], [10.371, 3.224, 9.773], [0.946, 9.117, 10.303], [5.62, 6.753, 7.555], [9.351, 6.058, 8.618], [2.584, 4.97, 10.492], [8.694, 5.103, 9.783], [4.083, 9.208, 6.077], [7.144, 9.424, 11.659], [2.499, 7.142, 14.566], [9.804, 0.37, 7.311], [9.696, 7.389, 9.446], [4.896, 7.964, 5.353], [0.142, 5.61, 7.713], [4.504, 1.344, 8.076], [8.92, 8.445, 14.758], [8.2, 1.588, 17.593], [0.369, 1.413, 8.016], [4.37, 0.25, 5.654], [3.459, 4.252, 13.509], [9.456, 5.36, 5.357], [2.015, 10.351, 12.382], [3.315, 7.041, 8.658], [3.371, 9.666, 12.994], [9.629, 9.672, 14.016], [8.207, 6.273, 7.504], [3.06, 4.377, 6.412], [7.349, 2.369, 7.101], [7.214, 8.488, 16.29], [10.515, 4.979, 23.358], [7.018, 7.786, 23.413], [8.981, 2.912, 18.949], [1.768, 8.937, 22.982], [10.517, 10.229, 23.359], [8.766, 3.687, 22.987], [5.48, 2.331, 17.798], [1.767, 7.468, 21.592], [1.765, 4.943, 21.4], [3.516, 4.98, 23.353], [10.13, 8.687, 19.589], [5.929, 7.176, 17.147], [3.517, 1.104, 21.883], [8.618, 3.013, 14.079], [8.769, 8.936, 22.986], [7.014, 2.537, 23.414], [7.016, 1.1, 21.889], [1.766, 3.688, 22.982], [8.764, 2.216, 21.6], [7.095, 9.167, 19.653], [3.518, 6.354, 21.884], [9.572, 7.172, 18.477], [5.275, 10.193, 21.401], [10.704, 5.976, 19.685], [3.518, 7.79, 23.409], [5.272, 4.944, 21.402], [5.267, 3.687, 22.984], [7.55, 5.009, 13.074], [2.919, 2.192, 17.126], [8.834, 10.044, 19.243], [8.767, 7.466, 21.598], [9.925, 5.151, 14.674], [6.117, 4.343, 16.077], [8.766, 4.94, 21.403], [4.171, 3.744, 16.847], [7.075, 5.394, 17.593], [1.975, 1.514, 18.841], [5.269, 7.468, 21.595], [10.514, 1.101, 21.886], [5.074, 5.001, 18.281], [0.628, 3.361, 18.512], [3.192, 8.153, 13.481], [9.028, 4.206, 17.379], [8.766, 10.191, 21.404], [5.4, 3.183, 19.68], [7.016, 4.978, 23.361], [10.2, 1.255, 19.646], [3.213, 7.29, 16.017], [8.764, 9.044, 17.466], [1.765, 10.193, 21.4], [10.904, 4.365, 16.618], [10.52, 7.789, 23.41], [5.392, 10.04, 19.317], [5.27, 8.937, 22.984], [1.764, 2.216, 21.592], [1.94, 4.924, 19.352], [4.15, 8.731, 18.606], [7.869, 6.468, 19.11], [0.547, 2.582, 15.587], [7.018, 6.351, 21.887], [5.267, 2.218, 21.594], [10.516, 6.352, 21.885], [7.017, 10.227, 23.362], [3.518, 10.23, 23.352], [6.732, 1.366, 19.825], [3.515, 2.54, 23.408], [4.494, 9.685, 11.849], [4.043, 6.995, 17.809], [3.341, 3.411, 19.485], [10.517, 2.539, 23.411], [10.764, 6.374, 16.947], [10.741, 0.063, 14.835], [7.77, 0.911, 11.866], [9.913, 6.938, 15.336], [5.702, 0.357, 14.286], [6.135, 1.566, 12.97], [6.409, 1.622, 15.526], [3.949, 3.444, 14.861], [2.968, 3.22, 10.869], [2.089, 0.86, 15.718], [3.723, 0.91, 19.738], [6.314, 3.471, 14.194], [3.254, 6.351, 19.639], [6.183, 4.499, 11.064], [7.951, 2.983, 11.048], [8.574, 0.442, 13.871], [2.45, 4.887, 17.252], [7.246, 3.889, 19.216], [1.522, 0.166, 17.579], [9.658, 1.702, 14.805], [8.26, 6.661, 16.39]]}, "run_times": ["melt and quench of 2 cells with the learned potential PET-MAD, 64 runs (164 atoms): 2,019 to 6,539 s each on 4 vCPUs (AMD EPYC, Intel Xeon).", "r²SCAN relaxation, 128 runs (164 atoms): 152 to 1,283 s each on 16 vCPUs (AMD EPYC, Intel Xeon).", "HSE06 single point, 3 runs (164 atoms): 629 to 732 s each on 16 vCPUs (AMD EPYC)."]}